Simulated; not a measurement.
{"formula": "SrCa2F7", "space_group": "C2/m", "property": "band gap", "method": {"name": "HSE06, without phonons or spin–orbit coupling", "program": "dft", "known_error": "We have no test on such magnets, and in our tests on 44 magnetic insulators of 3d metals HSE06 missed the measured gap by 0.7 eV on average."}, "notes": ["Whether the gap is direct is judged in the zone of the magnetic cell, which is twice as large as the crystal's primitive cell and folds its bands.", "The remaining notes are on the crystal's structure and ground state.", "r²SCAN can choose the wrong magnetic order, or give one to a crystal that really has none."], "caution": "The crystal's structure or ground state is in some doubt; see the notes after the results.", "values": {"band_gap_eV": 2.85, "gap_type": "direct", "least_direct_gap_eV": 2.85, "sizes_of_the_largest_moments_within_atomic_spheres_μB": {"F": 0.61}}, "structure": {"cell": {"a": 6.816, "b": 3.944, "c": 10.935, "beta": 93.51}, "sites": [["Sr", "2a", 0, 0, 0], ["Ca", "4i", 0.3635, 0, 0.2996], ["F", "2d", 0, 0.5, 0.5], ["F", "4i", 0.022, 0, 0.2304], ["F", "4i", 0.2908, 0, 0.6395], ["F", "4i", 0.3418, 0, 0.084]], "relaxed_in": "r²SCAN", "starting_structure": "a calculated one from the Alexandria database"}, "ground_state": {"method": "r²SCAN", "program": "dft", "energy_above_hull_meV_per_atom": 70, "band_gap_eV": 1.69, "magnetic_order": "antiferromagnetic", "kind_of_order_is_decided_in_this_method": false}, "notes_on_the_results": {"notes": ["The remaining notes are on the crystal's structure and ground state.", "The crystal's relaxation began in space group R-3m with 10 atoms in the primitive cell, and didn't keep that symmetry.", "The magnetic order is undecided, since the lowest states are too close to rank with confidence.", "The gap depends on the order: in r²SCAN and on the same k-points, another state, with a net moment of 1.0 μB per formula unit, has a gap that is 0.16 eV narrower.", "Against the structure on which the magnetic orders were first compared, the lowest one's relaxation strains the crystal by up to 8.3% and shifts atoms by up to 0.55 Å."]}, "run_times": {"this_property": ["HSE06 single point with band energies (20 atoms, 30 k-points, bands at 6 k-points, spin-polarised): 32 s on 16 vCPUs (AMD EPYC)."]}}